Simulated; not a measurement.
{"material": "amorphous SiO₂/largely crystalline HfO₂ with an oxide layer of 75% Ba and 25% Lu", "family": "dipole layers between amorphous silica and largely crystalline hafnia", "design": {"dopant": "Ba", "codopant": "Lu", "share": 25}, "added_cations_1e14_per_cm2": {"Ba": 5.44, "Lu": 1.81}, "method": "Learned potentials made this structure. NEP89 quenched the two films, and PET-MAD relaxed them, and then, with every mass set to 25 u, melted the middle of the stack at 5000 K, held it at 3200 K for 4.5 ps, cooled it to 1400 K in 9 ps and then to 100 K, and relaxed it. r²SCAN at 500 eV (PAW, Γ point, dipole correction) then relaxed it for up to 12 steps, towards 0.12 eV/Å. Atoms tagged 0 stayed where the potentials put them, and those tagged 2 moved as one body. The undoped stacks' and crystalline oxides' values were calculated beforehand in the DFT code, with the same PAW files. A threshold shift is the vacuum step of a blank, which is the same stack with a layer of HfO₂, less this stack's.", "check_against_measurements": "This method missed its check: for six elements, differences between mean shifts were 0.32 V off, where 0.25 was allowed and predicting no change gives 0.44. That supports a large change's direction, and not its size. The other quantities are unchecked. No measured shift was compared for Ba. No measured shift was compared for Lu.", "limits": "There is no silicon channel, gate metal or fixed charge, and the layer was put at the interface by hand. The potentials have no explicit long-range electrostatics. PET-MAD's energies favour large dipoles more than r²SCAN's do, so it probably exaggerates differences between layers. The slab's free faces can set its gap. The melt's height is fixed by an assumed volume for each oxide, which the added thickness mostly repeats.", "note": "This is one small glass. Its step scatters from glass to glass by 0.6 to 1.2 V, depending on the layer, so only the mean of many is a prediction. A state's shares are as the DFT code divides it among the atoms, and another division would give other shares.", "zero_of_the_shifts": "The blank only adds HfO₂ to HfO₂, which should shift nothing, yet its vacuum step lies 0.26 ± 0.05 V from that of the stack with no layer, for an unknown cause. So the zero of these shifts is unsure by about that much, and those from the blank were mostly more negative than the measured ones.", "threshold_shift_of_all_cells_V": {"mean": -1.091, "standard_error": 0.083, "cells": 128, "mean_from_the_stack_with_no_layer": -0.827}, "r2SCAN": {"vacuum_step_hafnia_less_silica_eV": -0.406, "slab_gap_eV": 3.422, "highest_filled_state_shares": {"O": 0.92, "Si": 0.0, "Hf": 0.05, "Ba": 0.01, "Lu": 0.02}, "lowest_empty_state_shares": {"O": 0.42, "Si": 0.0, "Hf": 0.58, "Ba": 0.0, "Lu": 0.0}, "threshold_shift_V": -1.269, "largest_force_left_eV_per_angstrom": 0.283, "dopants": {"Ba": {"effective_coordination_number": 4.97, "oxygen_bond_angstrom": 2.667, "share_of_its_oxygens_on_Si": 0.64, "share_of_its_oxygens_on_Hf": 0.36}, "Lu": {"effective_coordination_number": 5.79, "oxygen_bond_angstrom": 2.228, "share_of_its_oxygens_on_Si": 0.09, "share_of_its_oxygens_on_Hf": 0.82}}, "Si_O_Si_bridges": 44, "oxygens_on_one_Si": 8, "O_O_bonds": 0}, "structure_from_the_learned_potentials": {"cell_angstrom": [10.5, 10.5, 30.0], "elements": "O O O Si O O O Si Si Si O O O O Si O O O O O O O O O O Si Si O O O Si Si O Si O O Si O O O Si Si Si O Si O O Si O O O O O O O O Si O Si O O Si Si O Si O Si Si O Si O O O Hf O O Hf O O Hf O O O Hf O O Hf Hf Hf O O Hf Hf O O O Hf Hf O O O O O O O Hf O Hf Hf Hf O O O O O O O Hf O O Hf O O Hf O Hf O O O Hf Hf O Hf O O O O O O O O Hf Hf O Ba O O O O O Ba Lu O O Ba O Lu Ba Ba O Ba", "tags": "10011101101011011000001010011010111000100000101001110010001011000011011122122111111212222111221121222212211112121222111122112111111121211222212111111111111111111", "positions_angstrom": [[8.491, 9.953, 12.119], [8.244, 7.063, 5.351], [1.873, 1.411, 7.17], [1.658, 3.698, 11.469], [0.82, 4.76, 12.304], [2.52, 6.539, 10.382], [1.326, 9.439, 7.439], [6.745, 6.302, 10.918], [9.862, 2.603, 9.832], [7.905, 9.722, 8.646], [5.262, 3.44, 13.502], [9.821, 8.393, 6.629], [7.144, 5.374, 12.136], [4.21, 2.266, 15.665], [4.308, 3.884, 6.559], [0.505, 0.145, 11.432], [4.94, 3.481, 10.829], [9.495, 9.501, 8.976], [7.973, 9.884, 5.436], [5.726, 4.216, 5.836], [7.394, 2.097, 5.703], [3.8, 10.243, 7.664], [9.765, 1.458, 13.372], [7.485, 3.846, 7.753], [7.57, 6.019, 9.539], [7.238, 3.66, 6.14], [0.405, 1.994, 6.92], [0.684, 2.648, 10.74], [5.19, 6.436, 10.446], [1.698, 5.361, 7.906], [4.311, 9.443, 12.858], [2.68, 9.256, 8.287], [2.591, 4.06, 10.14], [1.791, 9.666, 11.398], [8.923, 1.622, 10.738], [7.784, 0.582, 7.766], [1.443, 4.853, 6.376], [3.001, 4.612, 5.865], [2.82, 3.038, 12.48], [8.394, 4.509, 5.361], [8.338, 4.94, 8.61], [3.43, 1.327, 7.56], [1.965, 6.646, 8.845], [0.536, 7.417, 8.902], [7.106, 9.419, 11.471], [4.382, 4.26, 8.163], [9.253, 4.122, 9.692], [0.031, 8.687, 8.032], [7.431, 8.528, 7.608], [2.348, 9.594, 9.849], [3.06, 10.322, 12.263], [5.801, 9.907, 12.28], [0.649, 3.451, 6.283], [0.347, 5.81, 5.572], [6.97, 9.842, 9.924], [4.195, 2.248, 6.472], [9.213, 5.822, 5.887], [9.158, 5.789, 7.514], [4.281, 3.795, 12.301], [9.852, 1.128, 6.039], [3.874, 5.395, 12.429], [5.371, 3.273, 15.18], [8.248, 0.815, 6.212], [3.086, 7.684, 8.227], [8.273, 8.459, 6.192], [10.147, 2.132, 8.315], [3.844, 6.62, 11.337], [3.951, 3.436, 9.514], [3.798, 1.894, 9.032], [9.589, 0.711, 11.987], [1.335, 8.32, 12.092], [7.246, 7.792, 11.5], [9.17, 0.998, 22.373], [5.247, 9.835, 23.074], [1.275, 9.538, 16.867], [3.973, 2.692, 24.272], [5.446, 6.155, 22.761], [9.09, 9.772, 20.344], [9.456, 7.922, 21.986], [7.767, 4.319, 20.499], [9.899, 6.001, 20.551], [9.961, 4.88, 17.9], [6.818, 0.515, 18.59], [2.866, 7.718, 24.018], [8.855, 3.021, 19.496], [1.078, 4.368, 22.578], [5.34, 2.622, 22.731], [7.8, 0.955, 23.909], [0.409, 6.364, 22.561], [3.082, 6.157, 18.722], [9.597, 0.868, 18.361], [8.124, 1.15, 19.858], [2.626, 4.371, 23.881], [3.427, 9.673, 24.466], [8.946, 3.84, 22.109], [7.329, 6.62, 21.76], [0.008, 2.566, 22.838], [3.393, 7.608, 20.313], [6.046, 8.104, 23.563], [6.895, 5.943, 24.259], [3.833, 4.275, 22.236], [6.361, 4.341, 22.354], [1.656, 8.114, 19.103], [8.76, 9.476, 23.872], [1.172, 8.313, 23.108], [0.799, 6.038, 19.052], [4.325, 0.263, 17.608], [8.604, 6.234, 17.237], [8.309, 7.652, 20.18], [8.021, 7.577, 23.433], [8.656, 5.864, 15.288], [9.169, 2.625, 24.391], [4.787, 6.102, 20.648], [1.495, 2.701, 24.443], [1.597, 6.127, 24.322], [1.15, 0.709, 22.903], [6.607, 8.691, 20.163], [4.935, 6.016, 17.556], [4.448, 8.087, 18.399], [4.581, 4.146, 18.382], [10.258, 9.805, 22.31], [3.9, 7.745, 22.36], [3.87, 9.722, 20.517], [5.269, 9.791, 19.112], [6.184, 0.012, 24.649], [2.488, 7.994, 17.232], [7.555, 5.835, 19.122], [6.636, 6.879, 16.908], [4.122, 7.918, 12.257], [3.484, 4.496, 20.111], [2.294, 0.979, 20.739], [0.732, 2.204, 20.908], [7.932, 4.269, 23.756], [3.762, 6.836, 16.117], [6.464, 0.894, 22.345], [1.049, 9.851, 20.725], [6.663, 2.644, 20.578], [6.694, 2.708, 24.239], [9.325, 6.001, 23.769], [3.85, 0.896, 22.395], [4.051, 5.983, 24.28], [0.311, 9.819, 18.773], [2.726, 1.092, 24.042], [1.64, 2.729, 16.744], [1.96, 4.894, 15.4], [9.42, 7.795, 18.372], [6.836, 2.651, 15.358], [5.166, 4.758, 15.781], [3.606, 2.421, 20.103], [1.776, 0.897, 18.803], [6.238, 0.279, 15.928], [0.282, 2.772, 18.552], [1.978, 6.346, 21.046], [1.642, 4.221, 19.345], [1.865, 0.777, 14.975], [4.394, 9.51, 14.434], [3.478, 2.198, 17.823], [6.099, 6.75, 14.403], [10.035, 6.854, 11.689], [1.124, 6.631, 16.97], [8.481, 3.715, 13.732]]}, "structure_after_r2SCAN": {"cell_angstrom": [10.5, 10.5, 30.0], "elements": "O O O Si O O O Si Si Si O O O O Si O O O O O O O O O O Si Si O O O Si Si O Si O O Si O O O Si Si Si O Si O O Si O O O O O O O O Si O Si O O Si Si O Si O Si Si O Si O O O Hf O O Hf O O Hf O O O Hf O O Hf Hf Hf O O Hf Hf O O O Hf Hf O O O O O O O Hf O Hf Hf Hf O O O O O O O Hf O O Hf O O Hf O Hf O O O Hf Hf O Hf O O O O O O O O Hf Hf O Ba O O O O O Ba Lu O O Ba O Lu Ba Ba O Ba", "tags": "10011101101011011000001010011010111000100000101001110010001011000011011122122111111212222111221121222212211112121222111122112111111121211222212111111111111111111", "positions_angstrom": [[8.472, 9.904, 12.089], [8.244, 7.063, 5.351], [1.873, 1.411, 7.17], [1.676, 3.699, 11.437], [0.83, 4.723, 12.309], [2.496, 6.507, 10.362], [1.326, 9.439, 7.439], [6.752, 6.281, 10.827], [9.858, 2.604, 9.827], [7.905, 9.722, 8.646], [5.291, 3.629, 13.519], [9.821, 8.393, 6.629], [7.123, 5.279, 11.979], [4.308, 2.3, 15.527], [4.308, 3.884, 6.559], [0.465, 0.074, 11.228], [4.973, 3.454, 10.805], [9.495, 9.501, 8.976], [7.973, 9.884, 5.436], [5.726, 4.216, 5.836], [7.394, 2.097, 5.703], [3.8, 10.243, 7.664], [9.878, 1.312, 13.298], [7.485, 3.846, 7.753], [7.576, 6.068, 9.454], [7.238, 3.66, 6.14], [0.405, 1.994, 6.92], [0.688, 2.646, 10.725], [5.202, 6.368, 10.304], [1.698, 5.361, 7.906], [4.271, 9.404, 12.734], [2.68, 9.256, 8.287], [2.601, 4.047, 10.108], [1.765, 9.615, 11.37], [8.91, 1.625, 10.737], [7.784, 0.582, 7.766], [1.443, 4.853, 6.376], [3.001, 4.612, 5.865], [2.872, 3.055, 12.43], [8.394, 4.509, 5.361], [8.338, 4.94, 8.61], [3.43, 1.327, 7.56], [1.965, 6.646, 8.845], [0.536, 7.417, 8.902], [7.071, 9.383, 11.455], [4.382, 4.26, 8.163], [9.225, 4.1, 9.691], [0.031, 8.687, 8.032], [7.431, 8.528, 7.608], [2.366, 9.528, 9.852], [3.038, 10.337, 12.19], [5.79, 9.929, 12.28], [0.649, 3.451, 6.283], [0.347, 5.81, 5.572], [6.955, 9.831, 9.914], [4.195, 2.248, 6.472], [9.213, 5.822, 5.887], [9.158, 5.789, 7.514], [4.33, 3.823, 12.265], [9.852, 1.128, 6.039], [3.89, 5.415, 12.325], [5.628, 3.11, 15.118], [8.248, 0.815, 6.212], [3.086, 7.684, 8.227], [8.273, 8.459, 6.192], [10.147, 2.132, 8.315], [3.873, 6.596, 11.193], [3.969, 3.428, 9.508], [3.798, 1.894, 9.032], [9.6, 0.626, 11.9], [1.302, 8.376, 12.25], [7.172, 7.762, 11.499], [8.743, 0.41, 21.754], [4.82, 9.246, 22.455], [0.934, 8.809, 16.275], [3.546, 2.104, 23.653], [5.019, 5.567, 22.142], [8.701, 9.168, 19.773], [9.046, 7.321, 21.368], [7.409, 3.76, 19.859], [9.341, 5.371, 19.881], [9.437, 4.381, 17.203], [6.524, -0.117, 18.152], [2.439, 7.129, 23.399], [8.48, 2.479, 18.826], [0.651, 3.78, 21.96], [4.913, 2.033, 22.112], [7.373, 0.367, 23.291], [-0.018, 5.776, 21.942], [2.649, 5.625, 18.163], [9.233, 0.242, 17.753], [7.818, 0.61, 19.36], [2.199, 3.782, 23.262], [3.0, 9.084, 23.848], [8.534, 3.246, 21.499], [6.918, 6.019, 21.141], [-0.419, 1.978, 22.219], [2.856, 7.106, 19.745], [5.618, 7.515, 22.944], [6.468, 5.354, 23.64], [3.405, 3.687, 21.617], [5.934, 3.752, 21.736], [1.195, 7.474, 18.46], [8.333, 8.888, 23.253], [0.745, 7.724, 22.49], [0.261, 5.458, 18.36], [4.102, -0.209, 17.089], [8.049, 5.793, 16.637], [7.868, 7.147, 19.62], [7.594, 6.988, 22.814], [8.36, 5.957, 14.687], [8.742, 2.037, 23.772], [4.35, 5.592, 19.963], [1.068, 2.112, 23.825], [1.17, 5.538, 23.704], [0.723, 0.121, 22.284], [6.161, 8.188, 19.812], [4.871, 5.591, 17.514], [4.013, 7.552, 17.953], [4.203, 3.664, 17.965], [9.83, 9.217, 21.691], [3.473, 7.157, 21.741], [3.418, 9.198, 19.915], [4.896, 9.23, 18.588], [5.757, -0.576, 24.03], [2.201, 7.226, 16.648], [6.886, 5.279, 18.503], [6.337, 6.99, 16.647], [4.126, 7.959, 11.983], [2.95, 3.985, 19.562], [1.872, 0.357, 20.137], [0.239, 1.547, 20.252], [7.505, 3.68, 23.138], [3.683, 6.078, 15.757], [6.036, 0.305, 21.726], [0.672, 9.188, 20.129], [6.353, 2.055, 19.992], [6.267, 2.119, 23.621], [8.898, 5.413, 23.15], [3.423, 0.307, 21.777], [3.624, 5.395, 23.662], [-0.022, 9.194, 18.14], [2.298, 0.503, 23.423], [1.429, 2.109, 16.255], [2.069, 4.149, 14.957], [9.046, 7.178, 17.82], [6.94, 2.202, 14.93], [5.989, 4.469, 15.94], [3.114, 1.895, 19.571], [1.414, 0.246, 18.193], [6.283, -0.119, 15.62], [-0.085, 2.141, 17.927], [1.504, 5.754, 20.457], [1.136, 3.682, 18.727], [1.578, 0.14, 14.657], [4.261, 9.227, 14.302], [3.267, 1.688, 17.37], [5.712, 6.603, 14.215], [9.881, 6.896, 12.72], [0.844, 5.934, 16.246], [8.442, 3.528, 13.408]]}, "run_times": ["melt and quench of 2 cells with the learned potential PET-MAD, 64 runs (161 atoms): 1,954 to 5,116 s each on 4 vCPUs (AMD EPYC, Intel Xeon).", "r²SCAN relaxation, 128 runs (161 atoms): 110 to 1,022 s each on 16 vCPUs (AMD EPYC, Intel Xeon).", "HSE06 single point, 4 runs (161 atoms): 421 to 685 s each on 16 vCPUs (AMD EPYC, Intel Xeon)."]}